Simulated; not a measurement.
{"formula": "Ba2HoTaO6", "space_group": "Fm-3m", "property": "effective masses", "method": {"name": "r²SCAN without spin–orbit coupling or phonons, as the bare bands' conductivity masses, averaged over each edge's carriers at 300 K", "program": "Our DFT code and BoltzTraP2 26.3.1", "known_error": "We have no test with 4f electrons in the core, and in our tests against HSE06 with spin–orbit coupling, r²SCAN's mean masses were 8% off for the electrons of 12 semiconductors and 13% off for the holes of nine, which were mostly too light."}, "notes": ["The distance to the next band is the least at one k-point, among the states within 0.1 eV of the edge.", "Spin–orbit coupling on its heavy atoms can change the masses markedly.", "Real 4f levels, which are left out, can lie within the gap, and then take the place of a band edge.", "The remaining notes are on the crystal's structure and ground state.", "Ho is calculated as trivalent, with its 4f electrons held in the core, so their moment and levels are left out. Its PAW file is pslibrary's, regenerated with an added f projector that was set by agreement with VASP.", "The gap in r²SCAN is usually too narrow, but the 4f levels that are left out, above all Pr's and Tb's, can really lie inside a wide gap, and make the real one narrower still.", "With spin–orbit coupling a gap in r²SCAN is usually too narrow, so it needn't be nearer the real one than the gap without.", "The ground state's values with spin–orbit coupling are our DFT code's without it, plus the changes that VASP finds in r²SCAN, since our DFT code can't add it with our PAW files that hold 4f electrons in the core."], "caution": "The crystal's structure or ground state is in some doubt; see the notes after the results.", "structure": {"cell": {"a": 8.438}, "sites": [["Ba", "8c", 0.25, 0.25, 0.25], ["Ho", "4a", 0, 0, 0], ["Ta", "4b", 0.5, 0.5, 0.5], ["O", "24e", 0.2637, 0, 0]], "relaxed_in": "r²SCAN", "starting_structure": "a calculated one from the Materials Project"}, "values": {"electron_mass_mₑ": 0.65, "electron_density_of_states_mass_mₑ": 2.4, "effective_density_of_conduction_states_at_300_K_per_cm3": 9.3e+19, "conduction_bottom_at": "Γ", "distance_to_the_next_conduction_band_eV": 0.0, "hole_mass_mₑ": 2.2, "hole_density_of_states_mass_mₑ": 7.3, "effective_density_of_valence_states_at_300_K_per_cm3": 4.9e+20, "valence_top_at": "Γ", "distance_to_the_next_valence_band_eV": 0.0}, "ground_state": {"method": "r²SCAN", "program": "our DFT code", "energy_above_hull_meV_per_atom": 0, "magnetic_order_without_4f_moments": "none"}, "notes_on_the_results": {"notes": ["Three bands meet at the conduction bottom.", "Three bands meet at the valence top.", "The remaining notes are on the crystal's structure and ground state.", "The ground state's band edges weren't searched for again with spin–orbit coupling, so its gap with that may be too wide."]}, "run_times": {"this_property": ["Our DFT code, r²SCAN single point with band energies, 4 runs (10 atoms, 4×4×4 k-mesh): from 6 s (bands at 1 k-point) to 16 s (bands at 106 k-points) on 4 vCPUs (AMD EPYC), summing to 47 s.", "Our DFT code, r²SCAN single point with band energies, 3 runs (10 atoms, 4×4×4 k-mesh): from 10 s to 15 s (both of those: bands at 320 k-points) on 16 vCPUs (AMD EPYC), summing to 37 s.", "BoltzTraP2, band interpolation and Boltzmann transport (10 atoms, 9 bands, 411 irreducible k-points): 16 s on 4 vCPUs (AMD EPYC).", "Together these used 14 vCPU-minutes."]}}